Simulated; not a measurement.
{"series": "The ions of BMe(OMe)ₙ, in the gas", "what_changes": "the number of OMe ligands, n", "about": "These values are gathered from the members' own records, and the series may have further members that aren't given here. A pair of members is compared in the methods that have both. The methods disagree on it if two put it in opposite orders, each by more than any stated margin, and it's otherwise too close to tell if one is within that margin. Signs are counted likewise. A percentage is null where the mean size is within the margin. Agreement between methods doesn't show that they're right.", "quantities": [{"quantity": "the vertical ionisation energy, in eV", "methods_and_checks": ["Single points in PySCF, in a triple-zeta basis with diffuse functions (quadruple zeta for CCSD(T)), on ωB97X-D3(BJ) structures, with a shared spin–orbit shift and, unless the value is vertical, zero-point energy. A member may never have been made. The check that follows covers only the members that are marked as within it. On 58 measured vertical ionisation energies of main-group molecules (all closed-shell, and mostly halides, hydrides and organics), ωB97M-V is off by a mean of 0.14 eV (1.3%), which passes the limit of 3% that was set beforehand, as do its trends."], "members": [{"member": "BMe", "note": "It's within the check.", "ωB97M-V": 8.85, "PBE0-D3(BJ)": 8.6, "r²SCAN-D4": 8.42, "B2GP-PLYP-D3(BJ)": 8.67, "CCSD(T)": 8.91}, {"member": "BMe(OMe)", "ωB97M-V": 7.24, "PBE0-D3(BJ)": 7.47, "r²SCAN-D4": 7.5, "B2GP-PLYP-D3(BJ)": 7.34, "CCSD(T)": 7.35}, {"member": "BMe(OMe)2", "ωB97M-V": 10.47, "PBE0-D3(BJ)": 10.15, "r²SCAN-D4": 9.9, "B2GP-PLYP-D3(BJ)": 10.6, "CCSD(T)": 10.68}], "agreement": {"margin": 0.05, "all methods": {"on_each_member's_sign": {"agree": 3, "disagree": 0}, "on_each_pair's_order": {"agree": 3, "disagree": 0}}, "PBE0-D3(BJ) against ωB97M-V": {"on_each_member's_sign": {"agree": 3, "disagree": 0}, "on_each_pair's_order": {"agree": 3, "disagree": 0}, "mean_difference": -0.113, "mean_absolute_difference_as_percent_of_the_mean_size": 3.0, "mean_absolute_difference_in_changes_between_members_as_percent_of_their_mean_size": 17.0}, "r²SCAN-D4 against ωB97M-V": {"on_each_member's_sign": {"agree": 3, "disagree": 0}, "on_each_pair's_order": {"agree": 3, "disagree": 0}, "mean_difference": -0.247, "mean_absolute_difference_as_percent_of_the_mean_size": 4.7, "mean_absolute_difference_in_changes_between_members_as_percent_of_their_mean_size": 25.7}, "B2GP-PLYP-D3(BJ) against ωB97M-V": {"on_each_member's_sign": {"agree": 3, "disagree": 0}, "on_each_pair's_order": {"agree": 3, "disagree": 0}, "mean_difference": 0.0167, "mean_absolute_difference_as_percent_of_the_mean_size": 1.5, "mean_absolute_difference_in_changes_between_members_as_percent_of_their_mean_size": 9.6}, "CCSD(T) against ωB97M-V": {"on_each_member's_sign": {"agree": 3, "disagree": 0}, "on_each_pair's_order": {"agree": 3, "disagree": 0}, "mean_difference": 0.127, "mean_absolute_difference_as_percent_of_the_mean_size": 1.4, "mean_absolute_difference_in_changes_between_members_as_percent_of_their_mean_size": 4.6}}}, {"quantity": "the adiabatic ionisation energy, in eV", "methods_and_checks": ["Single points in PySCF, in a triple-zeta basis with diffuse functions (quadruple zeta for CCSD(T)), on ωB97X-D3(BJ) structures, with a shared spin–orbit shift and, unless the value is vertical, zero-point energy. A member may never have been made. Each ion has the lowest form that any start reached. Other isomers weren't searched for, and may lie lower. The check that follows covers only the members that are marked as within it. On 34 measured adiabatic ionisation energies of main-group molecules (mostly small hydrides, halides and alkyls, and none of Ga, In, Sn or Zn), ωB97M-V is off by a mean of 0.16 eV (1.6%), which passes the limit of 3% that was set beforehand, as do its trends."], "members": [{"member": "BMe", "note": "It's within the check.", "ωB97M-V": 8.79, "PBE0-D3(BJ)": 8.53, "r²SCAN-D4": 8.35, "B2GP-PLYP-D3(BJ)": 8.61, "CCSD(T)": 8.87}, {"member": "BMe(OMe)", "ωB97M-V": 5.57, "PBE0-D3(BJ)": 5.8, "r²SCAN-D4": 5.86, "B2GP-PLYP-D3(BJ)": 5.65, "CCSD(T)": 5.73}, {"member": "BMe(OMe)2", "ωB97M-V": 9.93, "PBE0-D3(BJ)": 9.75, "r²SCAN-D4": 9.6, "B2GP-PLYP-D3(BJ)": 10.01, "CCSD(T)": 10.12}], "agreement": {"margin": 0.05, "all methods": {"on_each_member's_sign": {"agree": 3, "disagree": 0}, "on_each_pair's_order": {"agree": 3, "disagree": 0}}, "PBE0-D3(BJ) against ωB97M-V": {"on_each_member's_sign": {"agree": 3, "disagree": 0}, "on_each_pair's_order": {"agree": 3, "disagree": 0}, "mean_difference": -0.07, "mean_absolute_difference_as_percent_of_the_mean_size": 2.8, "mean_absolute_difference_in_changes_between_members_as_percent_of_their_mean_size": 11.2}, "r²SCAN-D4 against ωB97M-V": {"on_each_member's_sign": {"agree": 3, "disagree": 0}, "on_each_pair's_order": {"agree": 3, "disagree": 0}, "mean_difference": -0.16, "mean_absolute_difference_as_percent_of_the_mean_size": 4.4, "mean_absolute_difference_in_changes_between_members_as_percent_of_their_mean_size": 16.7}, "B2GP-PLYP-D3(BJ) against ωB97M-V": {"on_each_member's_sign": {"agree": 3, "disagree": 0}, "on_each_pair's_order": {"agree": 3, "disagree": 0}, "mean_difference": -0.00667, "mean_absolute_difference_as_percent_of_the_mean_size": 1.4, "mean_absolute_difference_in_changes_between_members_as_percent_of_their_mean_size": 6.0}, "CCSD(T) against ωB97M-V": {"on_each_member's_sign": {"agree": 3, "disagree": 0}, "on_each_pair's_order": {"agree": 3, "disagree": 0}, "mean_difference": 0.143, "mean_absolute_difference_as_percent_of_the_mean_size": 1.8, "mean_absolute_difference_in_changes_between_members_as_percent_of_their_mean_size": 2.5}}}, {"quantity": "the peak of the total cross section for ionisation by electrons, in Å²", "methods_and_checks": ["The binary-encounter-Bethe (BEB) model, on PySCF's Hartree–Fock orbitals with its threshold moved to DFT's ionisation energy, or on G₀W₀'s levels from ωB97X-D3(BJ). Both have core potentials beyond Ne. On 13 measured peak cross sections of main-group molecules (etchants, CO2 and halides of Si, Ga, Ge and Sn), BEB on Hartree–Fock's levels is off by a mean of 1.54 Å² (20.6%), and it misses the limits that were set beforehand (20% in values, 50% in their differences, and 85% of those with the right sign). On those 13, BEB on G₀W₀'s levels is off by 22.7%, and misses the limits too. On 7 more (alcohols, oxides of nitrogen and C2H2), which are too few to judge, the two are off by 12.5% and 20.6%, or 16.1% and 19.5% with a rough value for SiMe4."], "members": [{"member": "BMe", "BEB on Hartree–Fock's levels": 5.25, "BEB on G₀W₀'s levels": 5.44}, {"member": "BMe(OMe)", "BEB on Hartree–Fock's levels": 9.08, "BEB on G₀W₀'s levels": 9.92}, {"member": "BMe(OMe)2", "BEB on Hartree–Fock's levels": 12.8, "BEB on G₀W₀'s levels": 14.3}], "agreement": {"BEB on G₀W₀'s levels against BEB on Hartree–Fock's levels": {"on_each_member's_sign": {"agree": 3, "disagree": 0}, "on_each_pair's_order": {"agree": 3, "disagree": 0}, "mean_difference": 0.843, "mean_absolute_difference_as_percent_of_the_mean_size": 9.3, "mean_absolute_difference_in_changes_between_members_as_percent_of_their_mean_size": 17.4}}}, {"quantity": "the mean static electronic polarisability, in Å³", "methods_and_checks": ["ωB97M-V without its VV10 term, in PySCF, with all electrons in x2c-TZVPPall and diffuse functions. The polarisability is the electronic part alone, from the dipole in small static fields. The check that follows covers only the members that are marked as within it. On 16 measured polarisabilities (of hydrides, halides, three metallocenes and OsO4), ωB97M-V is off by a mean of 0.31 Å³ (3.6%), which passes the limit of 6% that was set beforehand, as do its trends."], "members": [{"member": "BMe", "ωB97M-V": 5.38}, {"member": "BMe(OMe)", "ωB97M-V": 7.76}, {"member": "BMe(OMe)2", "ωB97M-V": 9.14}]}]}